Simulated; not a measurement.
{"formula": "ZrRhCuIn", "space_group": "F-43m", "property": "relaxed structure and formation energy", "method": {"name": "r²SCAN", "program": "dft", "known_error": "On alloys and other crystals with few anions or none in our tests, it missed measured formation enthalpies by 0.05 eV per atom and volumes by 1.5% on average. Its competing phases and elements may have used any of our builds. Put on one zero, their energies agreed within 0.13 meV per atom in nine of ten, but about one magnetic run in fifty ended in another state."}, "notes": ["A learned potential took the relaxation's first steps, and DFT finished it. No distortion of lower symmetry was looked for, except any that an order of spins or orbitals brings, so the crystal may be unstable against one.", "The hull is built from a list of measured and predicted phases of these elements, in the same method. Most of those were relaxed by a learned potential and then loosely by DFT, which in a few left the potential's cell as it was.", "In our tests the cohesive energies of 22 transition metals missed by 0.4 eV per atom on average, and a compound carries its elements' errors in proportion.", "The states at the Fermi level are averaged over about 0.1 eV.", "The formation energy is relative to ω-Zr (lower in r²SCAN than its usual form), fcc Rh, fcc Cu and tetragonal In.", "Our list of phases has no other structure of this formula, so none was compared."], "structure": {"cell": {"a": 6.45}, "sites": [["Zr", "4a", 0, 0, 0], ["Rh", "4c", 0.25, 0.25, 0.25], ["Cu", "4d", 0.75, 0.75, 0.75], ["In", "4b", 0.5, 0.5, 0.5]], "relaxed_in": "r²SCAN", "before_relaxation": {"source": "a calculated one from the Open Quantum Materials Database", "space_group": "F-43m", "cell": {"a": 6.498}, "sites": [["Zr", "4a", 0, 0, 0], ["Rh", "4c", 0.25, 0.25, 0.25], ["Cu", "4d", 0.75, 0.75, 0.75], ["In", "4b", 0.5, 0.5, 0.5]]}}, "values": {"formation_energy_eV_per_atom": -0.517, "energy_above_hull_meV_per_atom": 48, "cohesive_energy_eV_per_atom": 4.87, "band_gap_eV": 0.0, "states_at_fermi_level_per_eV_per_atom": 0.65, "unenhanced_sommerfeld_coefficient_mJ_per_K2_per_mol_of_atoms": 1.54, "density_g_per_cm3": 9.22, "volume_Å3_per_atom": 16.77, "magnetic_order": "none", "dimensions_of_bonding": 3, "is_polar": false, "nearest_neighbours_Å": {"Rh–In": 2.79, "Zr–Cu": 2.79, "Zr–Rh": 2.79}, "neighbours": {"Zr": "4 Cu at 2.79 Å, 4 Rh at 2.79 Å and 6 In at 3.23 Å", "Rh": "4 Zr at 2.79 Å, 4 In at 2.79 Å and 6 Cu at 3.23 Å", "Cu": "4 Zr at 2.79 Å, 4 In at 2.79 Å and 6 Rh at 3.23 Å", "In": "4 Rh at 2.79 Å, 4 Cu at 2.79 Å and 6 Zr at 3.23 Å"}, "lowest_mixture_of_other_formulas": [{"formula": "Cu2ZrIn", "space_group": "Fm-3m", "share_of_atoms": 0.5, "formation_energy_eV_per_atom": -0.281, "structure_is_from": "the Materials Project"}, {"formula": "Rh2ZrIn", "space_group": "I4/mmm", "share_of_atoms": 0.5, "formation_energy_eV_per_atom": -0.85, "structure_is_from": "OQMD"}], "energy_above_that_mixture_meV_per_atom": 48}, "notes_on_the_results": {"notes": ["No lower state came from starting with parallel or opposed spins."]}, "run_times": {"relaxation_and_ground_state": ["The learned potential PET-MAD, first guess at the structure, which DFT may not use (4 atoms): 10 s on 4 vCPUs (AMD EPYC).", "r²SCAN single point, 7 runs: from 3 s (4 atoms, 8×8×8 k-mesh, light settings) to 28 s (8 atoms, 256 k-points, spin-polarised, light settings) on 4 vCPUs, summing to 59 s.", "r²SCAN relaxation, 2 runs (4 atoms, 4 steps): 5 s (8×8×8 k-mesh) and 12 s (15×15×15 k-mesh) on 4 vCPUs (AMD EPYC).", "r²SCAN single point with band energies (4 atoms, 9×9×9 k-mesh, bands at 132 k-points): 18 s on 4 vCPUs (Intel Xeon).", "Together these used 6.9 vCPU-minutes."]}}